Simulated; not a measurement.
{"formula": "In2AsP", "space_group": "I-42d", "property": "point defect", "of": {"defect": "Ho on In's site"}, "method": {"name": "r²SCAN+rVV10 supercell at one k-point, searched from several starting structures in PBEsol, corrected for its size, and set against HSE06's band edges, with the 4f electrons of Ho held in the core, as many as Ho³⁺ has", "program": "VASP 6.6.1, with our DFT code for the band edges and the permittivity, and pydefect 0.10.1 for the correction", "known_error": "This sort of defect wasn't checked systematically, but donors' levels deeper than 0.1 eV were 0.4 eV from measured ones on average, and anion vacancies' 0.6 eV; any level at which the 4f shell of Ho gains or loses an electron is missing, and so is any charge that needs one; formation energies were 0.5 eV off for Schottky and Frenkel pairs, nearly all in halides, and a like calculation of neutral oxygen vacancies was 0.8 eV off."}, "notes": ["Charges from +2 to −2 were calculated, in a supercell of 48 atoms whose images lie 11.2 Å apart. There, at one mean-value k-point, away from Γ, VASP relaxed 14 defect structures with PBEsol, and then, with r²SCAN+rVV10, the best at each charge that the defect held. A relaxation stops, often at its first step in the second functional, once it is predicted to gain under 4 meV more in the first or 8 meV in the second, and that gain is counted. One that runs out of steps may have up to 50 meV left. The size correction (after Kumagai and Oba) uses a static permittivity of 13.9.", "The 4f electrons of Ho are held in the core, so any band edge, level or trapping that they would bring is left out.", "An electron that might trap itself beside it wasn't sought. Only the nearest neighbours are listed, so longer bonds may be left out."], "caution": "Some of these results are doubtful; see the notes after them.", "values": {"host_band_gap_eV": 0.91, "stable_charges": [0], "transition_levels": [], "formation_energy_with_fermi_level_at_valence_band_top_eV": {"0": 1.69}, "formation_energy_with_fermi_level_in_mid_gap_eV": 1.69, "growth_for_these_energies": {"favours_the_defect": "most", "chemical_potentials_from_elements_at_0_K_eV": {"Ho": -3.08, "In": 0.0}, "in_equilibrium_with": ["solid InAs from the Materials Project", "solid HoP from the Materials Project"]}}, "structure": {"cell": {"a": 5.984, "c": 11.958}, "sites": [["In", "8d", 0.2606, 0.25, 0.125], ["As", "4a", 0, 0, 0], ["P", "4b", 0, 0, 0.5]], "relaxed_in": "r²SCAN+rVV10", "starting_structure": "a calculated one from the Alexandria database"}, "ground_state": {"method": "r²SCAN+rVV10", "program": "our DFT code", "energy_above_hull_meV_per_atom": 2, "magnetic_order": "none"}, "notes_on_the_results": {"notes": ["Aligned by the mean electrostatic potential, HSE06's valence-band top lies 0.18 eV below r²SCAN+rVV10's, and its conduction-band bottom 0.14 eV above r²SCAN+rVV10's, whose gap is 0.59 eV with the supercell's settings. Unless it is said below, a deep level stays put while those edges move, so its depth changes by that edge's shift.", "The defect is neutral at every Fermi level, with no level in the gap.", "At a charge of 0, it has 2 P at 2.67 Å and 2 As at 2.74 Å, where In had 2 P at 2.55 Å and 2 As at 2.63 Å.", "These energies put the crystal 2 meV per atom above its competing phases of other formulas, which is within the functional's error, so it is taken as level with them, which narrows the chemical potentials' range or fixes them.", "With the Fermi level at the valence-band top, the formation energy is 3.50 eV at a charge of +2 and 4.01 eV at +1. By these runs those charges are never stable, and in a larger cell the defect may not keep them.", "The remaining notes are on the crystal's structure and ground state.", "At its size, the gap in r²SCAN+rVV10 is typically 20 to 40% too narrow, by our tests, and can be under half the real one."]}, "run_times": {"this_property": ["Our DFT code, r²SCAN single point, 2 runs (8 atoms): 8 s (75 k-points) and 11 s (200 k-points) on 4 vCPUs (AMD EPYC).", "Our DFT code, r²SCAN single point with band energies, 3 runs (8 atoms): from 8 s (147 k-points, bands at 3 k-points) to 22 s (147 k-points, bands at 70 k-points) on 4 vCPUs (AMD EPYC), summing to 42 s.", "Our DFT code, HSE06 single point (8 atoms, 75 k-points): 27 s on 16 vCPUs (AMD EPYC).", "Our DFT code, r²SCAN DFPT Γ-point phonons, permittivity and Born charges with their ground state (8 atoms, 200 k-points, further k-points of its own for the field's response): 44 s on 16 vCPUs (AMD EPYC).", "pydefect, finite-size charge corrections, 14 runs: 2 to 4 s each on 4 vCPUs, summing to 33 s.", "Its runs, timed or not, include those on the perfect crystal, and any on an element, but not those behind its hull of competing phases."]}}